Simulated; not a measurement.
{"formula": "TlCu(SO4)2", "space_group": "P-3", "property": "magnetic ground state among collinear orders", "method": {"name": "r²SCAN+U (U = 3 eV on Cu)", "program": "dft", "known_error": "It can choose the wrong order, or give one to a crystal that really has none, and on three antiferromagnets of divalent Cu in our tests, r²SCAN with a U made the strongest coupling 1.3 to 1.9 times the measured one. Its competing phases and elements may have used any of our builds. Put on one zero, their energies agreed within 0.13 meV per atom in nine of ten, but about one magnetic run in fifty ended in another state."}, "notes": ["The moments are spins alone, and a site's is that within a sphere whose radius is about 0.4 of its atom's shortest bond.", "A label such as O1 counts that element's sites, in the structure's order.", "The values with spin–orbit coupling rest on a further run, with no atom moved and the spins started along c. All the others leave it out.", "In our tests on ten oxides and oxychlorides of divalent Cu, the gap in r²SCAN with a U missed measured ones by 0.4 eV on average, and was from 1.0 too narrow to 0.4 too wide.", "Where Cu is beyond divalent, the gap and the moments can be false: r²SCAN with a U gave both to LaCuO₃, whose films are paramagnetic metals (Wang et al., arXiv:2504.07369, 2025)."], "caution": "Some of these results are doubtful; see the notes after them.", "values": {"magnetic_order": "ferromagnetic", "kind_of_order_is_decided_in_this_method": false, "net_moment_μB_per_formula_unit": 2.0, "magnetisation_T": 0.14, "site_moments_μB": {"Cu": 1.02, "O1": 0.07, "O2": 0.11}, "with_spin_orbit": {"sizes_of_spin_moments_μB": {"Cu": 1.02}, "net_spin_moment_μB_per_formula_unit": 2.0}, "without_it_on_the_same_k_points": {"sizes_of_spin_moments_μB": {"Cu": 1.02}, "net_spin_moment_μB_per_formula_unit": 2.0}, "list_of_orders": [{"order": "spins opposed in none of the Cu–Cu pairs at 4.74 Å and all at 8.40 Å", "energy_meV_per_magnetic_atom": -0.1}, {"order": "parallel spins", "energy_meV_per_magnetic_atom": 0}, {"order": "spins opposed in 1/3 of the Cu–Cu pairs at 4.74 Å and all at 8.40 Å", "energy_meV_per_magnetic_atom": 5.8}, {"order": "spins opposed in 2/3 of the Cu–Cu pairs at 4.74 Å and all at 8.40 Å", "energy_meV_per_magnetic_atom": 11.9}]}, "structure": {"cell": {"a": 4.741, "c": 8.4}, "sites": [["Tl", "1a", 0, 0, 0], ["Cu", "1b", 0, 0, 0.5], ["S", "2d", "1/3", "2/3", 0.3014], ["O", "2d", "1/3", "2/3", 0.1271], ["O", "6g", 0.051, 0.3564, 0.3577]], "relaxed_in": "r²SCAN+U (U = 3 eV on Cu)", "starting_structure": "a calculated one, made by putting other elements into a structure from the Materials Project or the Crystallography Open Database and relaxing it with the learned potential PET-OMat"}, "ground_state": {"method": "r²SCAN+U", "program": "dft", "energy_above_hull_meV_per_atom": 80}, "notes_on_the_results": {"notes": ["By their coarse meshes of k-points, the list's energies can be several meV off.", "The magnetic order is undecided, since the lowest states are too close to rank with confidence. One of them has opposed spins and no net moment, and the values are for another.", "No state is clearly lower than this one, of those found from six collinear starts. The list's distances and energies, per Cu, are from rougher runs with fewer k-points, on the structure relaxed from parallel spins. With the full k-points, and relaxed only where that promised a gain, the best other state lies 0.1 meV per Cu lower. That is so slight that parallel spins are shown by convention. The gap depends on the order: in r²SCAN+U and on the same k-points, another state, with opposed spins and no net moment, has a gap that is 0.09 eV wider. The list leaves out further states, from +12.1 up."]}}